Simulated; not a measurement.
{"layers_of": "SiCl", "formula": "SiCl", "series": "Only the coverage changes.", "face": "HfSi(210)", "about": "Part of a network of reactions for the thermal atomic layer deposition of HfSi on itself. The slab was cut from the crystal at rev-vdW-DF2's lattice (a = 6.878, b = 3.778, c = 5.234 Å), and is 6.0 Å thick, with its lowest 42% of atoms held and Si outermost. In rev-vdW-DF2 it had the lowest surface energy of 39 endings of 9 low-index faces that aren't polar, each in its smallest cell, at chemical potentials midway between those of the film's equilibria with its two neighbouring solids. In rev-vdW-DF2's tests of this slab with Cl, CO and an adatom, a finer k-mesh than the energies' moved an energy of adsorption by up to 0.004 eV (0.2%), a wider cell (where the site was the same) by 0.009 eV (0.5%), and more held layers by 0.07 eV (4.1%), where the percentages are of those energies' mean size.", "method": "Plane-wave PAW DFT in our DFT code. rev-vdW-DF2 made the structures and vibrations, from starts that learned potentials proposed, and r²SCAN+rVV10, optB88-vdW and RPBE are single points on those structures. optB88-vdW is close kin to rev-vdW-DF2, so their agreement shows little. RPBE has no dispersion, so it binds large fragments too weakly, to the slab and to each other. A star marks what is adsorbed. Energies are electronic, with no zero-point energy unless they say so. PET-MAD ran with D3 dispersion. The slab is Hf24Si24, with its lowest 20 atoms held, in a cell of 1.07 nm² by 25 Å, with a dipole correction. Its k-mesh is 2×2 shifted for structures and 3×3 for energies, which are extrapolated from a Gaussian smearing of 0.2 eV. Each energy had a search for lower electronic states. rev-vdW-DF2's also tested for a magnet, and the other methods have spin only where it found one. Each layer is the lowest that was found with every copy whole and touching the slab, and with no atom of the slab over about 1.8 Å from its site. It has to repeat with the cell, so an order that doesn't fit is missed. Copies may not come within bonding distance, of about 1.25 single bonds, except by metal, Si or B atoms, or as bare P. Nothing here tests a layer against breaking up, or against a compound of the film.", "known_errors": ["Against 9 binding energies of H, O and small molecules on Ru, Rh and Ir, derived from measurements, the mean absolute error was 0.33 eV (29% of the mean size) in rev-vdW-DF2, 0.49 (43%) in r²SCAN+rVV10, 0.33 (29%) in optB88-vdW and 0.29 (25%) in RPBE. In rev-vdW-DF2, all of them were too strong. RPBE's error is mostly that of NH₃ and two alkanes, which it binds too weakly or not at all. In rev-vdW-DF2, 7 differences between them of over 0.2 eV (0.61 on average) were 25% off, and 100% had the right sign. So rev-vdW-DF2 missed our pass mark (0.2 eV and 25%, with differences under 50% off and 85% right in sign). Trends between faces are barely tested. No measured case had a halogen, a precursor or a large ligand, or was on Mo or a compound.", "Against the 7 densest layers seen in vacuum on Ru and Rh, the mean absolute error was 0.10 of a layer (17% of the mean size) in rev-vdW-DF2, 0.14 (23%) in r²SCAN+rVV10, 0.10 (17%) in optB88-vdW and 0.08 (14%) in RPBE. Ours end where one more molecule binds by under 30 kT, partly at assumed temperatures, and Cl's and Br's were 56% and 31% too dense in rev-vdW-DF2, though slow sticking may limit the measured ones. Against 2 measured falls of binding with coverage on Ru, the mean absolute error was 0.18 eV (41% of the mean size) in rev-vdW-DF2, 0.15 (34%) in r²SCAN+rVV10, 0.18 (40%) in optB88-vdW and 0.07 (16%) in RPBE. So rev-vdW-DF2 met our pass mark (20% in the layers, and 0.2 eV and 50% in the falls). No measured case was of a large ligand, or on Mo or a compound.", "For 42 random fragments and faces, a search twice as long from another seed differed by 0.010 eV a copy on average over 216 counts (4% of their mean change with coverage), and 0.24 at worst, where no atom of the slab had moved by over 0.8 Å. Where one had, it was 0.037 eV a copy on average over 69 counts (11% of their mean change with coverage), and 0.23 at worst.", "In 54 random cases with no spin in the narrower cells, VASP's r²SCAN+rVV10 gave the changes in a copy's mean energy with coverage within 0.011 eV of this program's on average (2.4% of their mean size), and 0.05 eV at worst."], "search": "At each count the learned potential PET-MAD began 64 to 96 relaxations, of ordered and random arrangements and of changes to the lowest. Another learned potential also ranked the lowest, with short anneals. DFT relaxed up to 5 of each count, and a lower one may exist.", "reaction": "SiH4(g) + HCl(g) → SiCl* + 2.5 H2(g)", "how_to_read": "A further copy's energy is the mean for those added since the row before. Structures have z from the clean slab's highest atom. Only the last listed copy vibrates, with everything else still, and it needn't be a typical one.", "clean_face_in_rev-vdW-DF2": {"sides_Å": [[11.48, 0.0], [-4.77, 9.32]], "repeats_of_its_smallest_cell": 2, "work_function_eV": 4.4, "highest_atoms_Å": "Si 4.94 3.32 -0.71; Si 2.56 7.98 -0.71; Si -0.15 2.08 -0.71; Si -2.54 6.73 -0.71; Hf 2.24 3.33 -0.88; Hf -0.15 7.99 -0.88; Hf 7.37 4.53 -0.87; Hf 4.98 9.19 -0.87; Hf 4.35 5.90 -0.44; Hf 6.74 1.24 -0.44; Hf -0.80 4.75 -0.43; Hf 1.59 0.09 -0.43; Si 1.60 5.85 -0.01; Si 3.99 1.19 -0.01; Si 6.65 7.20 0.00; Si 9.04 2.55 0.00"}, "layers": [{"copies": 1, "per_nm²": 0.9, "each_further_copy_eV": {"rev-vdW-DF2": -1.39, "r²SCAN+rVV10": -1.24, "optB88-vdW": -1.37, "RPBE": -0.73, "range": "0.66 eV, 56% of their mean size (0.15 eV without RPBE)", "signs": "agree"}, "in_rev-vdW-DF2": {"copies_by_their_bonds": {"Cl to 1 Hf; Si to 2 Hf and 1 Si": 1}, "bonds_to_the_slab_Å": {"Cl–Hf": "2.52", "Si–Hf": "2.72 to 3.07", "Si–Si": "2.39"}, "mean_bader_charge_e": -0.53, "work_function_eV": 4.64, "largest_move_of_a_slab_atom_Å": 0.2, "the_last_copy's_wavenumbers_cm-1": "79 110 166 207 259 296", "structure_Å": "Si 2.74 2.26 1.58; Cl 1.52 0.38 2.22"}}, {"copies": 2, "per_nm²": 1.9, "each_further_copy_eV": {"rev-vdW-DF2": -1.69, "r²SCAN+rVV10": -1.65, "optB88-vdW": -1.64, "RPBE": -0.98, "range": "0.71 eV, 48% of their mean size (0.05 eV without RPBE)", "signs": "agree"}, "mean_of_all_copies_eV": {"rev-vdW-DF2": -1.54, "r²SCAN+rVV10": -1.45, "optB88-vdW": -1.5, "RPBE": -0.86}, "in_rev-vdW-DF2": {"copies_by_their_bonds": {"Cl to 1 Hf; Si to 2 Hf and 1 Si": 2}, "bonds_to_the_slab_Å": {"Cl–Hf": "2.51 to 2.53", "Si–Hf": "2.84 to 3.16", "Si–Si": "2.34 to 2.40"}, "to_the_nearest_other_copy_Å": "2.59", "contacts_of_bonding_length_between_copies": {"Si–Si": 1}, "mean_bader_charge_e": -0.44, "work_function_eV": 4.67, "largest_move_of_a_slab_atom_Å": 0.28, "the_last_copy's_wavenumbers_cm-1": "87 122 165 209 275 286", "structure_Å": "Si 2.22 4.71 1.66; Cl 4.24 5.83 2.22; Si 0.57 6.70 1.73; Cl -0.97 4.97 2.18"}}, {"copies": 3, "per_nm²": 2.8, "each_further_copy_eV": {"rev-vdW-DF2": -1.36, "r²SCAN+rVV10": -1.2, "optB88-vdW": -1.34, "RPBE": -0.6, "range": "0.76 eV, 68% of their mean size (0.16 eV without RPBE)", "signs": "agree"}, "mean_of_all_copies_eV": {"rev-vdW-DF2": -1.48, "r²SCAN+rVV10": -1.36, "optB88-vdW": -1.45, "RPBE": -0.77}, "in_rev-vdW-DF2": {"copies_by_their_bonds": {"Cl to 1 Hf; Si to 2 Hf and 1 Si": 3}, "bonds_to_the_slab_Å": {"Cl–Hf": "2.52 to 2.53", "Si–Hf": "2.71 to 3.15", "Si–Si": "2.34 to 2.41"}, "to_the_nearest_other_copy_Å": "2.59 to 3.98", "contacts_of_bonding_length_between_copies": {"Si–Si": 1}, "mean_bader_charge_e": -0.44, "work_function_eV": 4.8, "largest_move_of_a_slab_atom_Å": 0.28, "the_last_copy's_wavenumbers_cm-1": "75 128 187 199 268 296", "structure_Å": "Si 6.77 5.55 1.57; Cl 4.56 5.71 2.23; Si 2.97 2.09 1.72; Cl 1.42 0.37 2.16; Si 4.61 0.07 1.66; Cl 6.65 1.18 2.22"}}, {"copies": 4, "per_nm²": 3.7, "each_further_copy_eV": {"rev-vdW-DF2": -1.33, "r²SCAN+rVV10": -1.37, "optB88-vdW": -1.27, "RPBE": -0.79, "range": "0.58 eV, 49% of their mean size (0.10 eV without RPBE)", "signs": "agree"}, "mean_of_all_copies_eV": {"rev-vdW-DF2": -1.44, "r²SCAN+rVV10": -1.37, "optB88-vdW": -1.41, "RPBE": -0.78}, "in_rev-vdW-DF2": {"copies_by_their_bonds": {"Cl to 1 Hf; Si to 2 Hf and 1 Si": 3, "Si to 2 Hf and 1 Si": 1}, "bonds_to_the_slab_Å": {"Cl–Hf": "2.52 to 2.59", "Si–Hf": "2.65 to 3.20", "Si–Si": "2.31 to 2.59"}, "to_the_nearest_other_copy_Å": "2.38 to 2.61", "contacts_of_bonding_length_between_copies": {"Si–Si": 2}, "mean_bader_charge_e": -0.41, "work_function_eV": 5.03, "largest_move_of_a_slab_atom_Å": 0.28, "the_last_copy_is_bonded": "Si to 2 Hf and 1 Si", "the_last_copy's_wavenumbers_cm-1": "76 84 150 161 273 481", "structure_Å": "Si 6.98 5.79 1.63; Cl 4.80 5.48 2.27; Si 2.95 2.07 1.72; Cl 1.41 0.36 2.15; Si 4.60 0.05 1.66; Cl 6.61 1.13 2.21; Si -2.53 4.46 1.64; Cl -2.68 3.34 3.41"}}, {"copies": 5, "per_nm²": 4.7, "each_further_copy_eV": {"rev-vdW-DF2": -1.27, "r²SCAN+rVV10": -1.18, "optB88-vdW": -1.14, "RPBE": -0.58, "range": "0.69 eV, 66% of their mean size (0.13 eV without RPBE)", "signs": "agree"}, "mean_of_all_copies_eV": {"rev-vdW-DF2": -1.41, "r²SCAN+rVV10": -1.33, "optB88-vdW": -1.35, "RPBE": -0.74}, "in_rev-vdW-DF2": {"copies_by_their_bonds": {"Cl to 1 Hf; Si to 2 Hf and 1 Si": 4, "Si to 1 Hf": 1}, "bonds_to_the_slab_Å": {"Cl–Hf": "2.53 to 3.08", "Si–Hf": "2.71 to 3.34", "Si–Si": "2.39 to 2.84"}, "to_the_nearest_other_copy_Å": "2.34 to 2.43", "contacts_of_bonding_length_between_copies": {"Si–Si": 4}, "mean_bader_charge_e": -0.39, "work_function_eV": 4.97, "largest_move_of_a_slab_atom_Å": 0.25, "the_last_copy_is_bonded": "Cl to 1 Hf; Si to 2 Hf and 1 Si", "the_last_copy's_wavenumbers_cm-1": "78 121 184 280 297 335", "structure_Å": "Si 3.60 3.72 1.51; Cl 4.12 5.90 2.22; Si 0.64 6.92 1.81; Cl -0.89 5.19 2.21; Si 1.33 10.09 2.19; Cl 2.04 10.33 4.13; Si 5.90 3.14 1.37; Cl 7.29 4.45 2.32; Si 4.13 -0.34 1.62; Cl 1.94 -0.29 2.32"}}, {"copies": 6, "per_nm²": 5.6, "each_further_copy_eV": {"rev-vdW-DF2": -0.86, "r²SCAN+rVV10": -0.98, "optB88-vdW": -0.78, "RPBE": -0.57, "range": "0.41 eV, 51% of their mean size (0.20 eV without RPBE)", "signs": "agree"}, "mean_of_all_copies_eV": {"rev-vdW-DF2": -1.32, "r²SCAN+rVV10": -1.27, "optB88-vdW": -1.26, "RPBE": -0.71}, "in_rev-vdW-DF2": {"copies_by_their_bonds": {"Si to 2 Hf": 2, "Si to 2 Hf and 1 Si": 1, "Cl to 1 Hf; Si to 2 Hf and 1 Si": 1, "Si to 2 Hf and 2 Si": 1, "Si to 3 Hf and 1 Si": 1}, "bonds_to_the_slab_Å": {"Cl–Hf": "2.64", "Si–Hf": "2.63 to 3.09", "Si–Si": "2.27 to 2.74"}, "to_the_nearest_other_copy_Å": "2.33 to 2.37", "contacts_of_bonding_length_between_copies": {"Si–Si": 4}, "mean_bader_charge_e": -0.34, "work_function_eV": 5.43, "largest_move_of_a_slab_atom_Å": 0.41, "the_last_copy_is_bonded": "Si to 3 Hf and 1 Si", "the_last_copy's_wavenumbers_cm-1": "67 87 129 170 325 497", "structure_Å": "Si 7.12 2.77 1.66; Cl 8.27 2.90 3.39; Si 2.85 2.07 1.54; Cl 1.51 0.50 2.33; Si 1.37 8.08 1.35; Cl 0.39 8.09 3.19; Si 3.49 4.31 1.70; Cl 2.61 5.10 3.42; Si 5.87 4.79 1.67; Cl 6.35 5.87 3.38; Si -3.03 -0.94 1.35; Cl -2.34 -0.55 3.28"}}, {"copies": 7, "per_nm²": 6.5, "each_further_copy_eV": {"rev-vdW-DF2": -1.57, "r²SCAN+rVV10": -1.51, "optB88-vdW": -1.47, "RPBE": -0.43, "range": "1.14 eV, 92% of their mean size (0.10 eV without RPBE)", "signs": "agree"}, "mean_of_all_copies_eV": {"rev-vdW-DF2": -1.35, "r²SCAN+rVV10": -1.3, "optB88-vdW": -1.29, "RPBE": -0.67}, "in_rev-vdW-DF2": {"copies_by_their_bonds": {"Si to 2 Hf": 3, "Cl to 1 Hf; Si to 2 Hf and 1 Si": 3, "Si to 2 Hf and 1 Si": 1}, "bonds_to_the_slab_Å": {"Cl–Hf": "2.67 to 2.84", "Si–Hf": "2.61 to 3.12", "Si–Si": "2.26 to 2.59"}, "to_the_nearest_other_copy_Å": "2.32 to 2.45", "contacts_of_bonding_length_between_copies": {"Si–Si": 5}, "mean_bader_charge_e": -0.33, "work_function_eV": 5.15, "largest_move_of_a_slab_atom_Å": 0.29, "the_last_copy_is_bonded": "Cl to 1 Hf; Si to 2 Hf and 1 Si", "the_last_copy's_wavenumbers_cm-1": "80 119 191 203 349 425", "structure_Å": "Si 5.90 4.74 1.65; Cl 6.35 5.87 3.36; Si 7.15 2.74 1.61; Cl 8.23 2.77 3.40; Si 1.40 8.82 1.68; Cl 0.76 9.48 3.56; Si 3.53 4.24 1.69; Cl 2.65 5.03 3.43; Si 2.83 2.04 1.51; Cl 1.62 0.41 2.35; Si 3.57 7.73 1.38; Cl 5.01 9.22 2.07; Si 0.29 6.73 1.44; Cl -0.90 5.13 2.34"}}, {"copies": 8, "per_nm²": 7.5, "each_further_copy_eV": {"rev-vdW-DF2": -0.45, "r²SCAN+rVV10": -0.32, "optB88-vdW": -0.46, "RPBE": 0.15, "range": "0.61 eV, 177% of their mean size (0.14 eV without RPBE)", "signs": "differ, but only by RPBE's"}, "mean_of_all_copies_eV": {"rev-vdW-DF2": -1.24, "r²SCAN+rVV10": -1.18, "optB88-vdW": -1.18, "RPBE": -0.57}, "in_rev-vdW-DF2": {"copies_by_their_bonds": {"Si to 2 Hf and 1 Si": 3, "Cl to 1 Hf; Si to 2 Hf and 1 Si": 2, "Si to 2 Hf and 2 Si": 1, "Si to 1 Hf": 1, "Si to 1 Hf and 1 Si": 1}, "bonds_to_the_slab_Å": {"Cl–Hf": "2.52 to 2.61", "Si–Hf": "2.64 to 3.27", "Si–Si": "2.30 to 2.92"}, "to_the_nearest_other_copy_Å": "2.31 to 2.52", "contacts_of_bonding_length_between_copies": {"Si–Si": 6}, "mean_bader_charge_e": -0.27, "work_function_eV": 5.33, "largest_move_of_a_slab_atom_Å": 0.35, "the_last_copy_is_bonded": "Si to 2 Hf and 1 Si", "the_last_copy's_wavenumbers_cm-1": "55 124 165 209 271 511", "structure_Å": "Si 1.49 8.23 1.40; Cl 0.30 8.10 3.11; Si 3.23 2.09 1.80; Cl 1.90 0.25 2.24; Si 7.29 1.82 2.29; Cl 6.62 1.72 4.25; Si 3.83 7.86 1.58; Cl 4.30 7.81 3.65; Si 2.91 4.47 1.58; Cl 2.11 5.00 3.42; Si 8.19 3.86 1.59; Cl 10.07 4.97 2.26; Si -2.11 0.95 1.77; Cl -0.74 1.66 3.18; Si 6.23 5.44 1.47; Cl 6.65 5.54 3.52"}}, {"copies": 10, "per_nm²": 9.4, "each_further_copy_eV": {"rev-vdW-DF2": -0.79, "r²SCAN+rVV10": -0.68, "optB88-vdW": -0.7, "RPBE": 0.13, "range": "0.92 eV, 160% of their mean size (0.11 eV without RPBE)", "signs": "differ, but only by RPBE's"}, "mean_of_all_copies_eV": {"rev-vdW-DF2": -1.15, "r²SCAN+rVV10": -1.08, "optB88-vdW": -1.09, "RPBE": -0.43}, "in_rev-vdW-DF2": {"copies_by_their_bonds": {"Si to 2 Hf and 1 Si": 3, "Si to 2 Hf": 2, "no bond to the slab": 1, "Cl to 1 Hf; Si to 2 Hf and 1 Si": 1, "Si to 2 Hf and 2 Si": 1, "Si to 1 Hf and 1 Si": 1, "Si to 1 Hf": 1}, "bonds_to_the_slab_Å": {"Cl–Hf": "2.49", "Si–Hf": "2.62 to 3.00", "Si–Si": "2.38 to 2.79"}, "to_the_nearest_other_copy_Å": "2.33 to 3.06", "contacts_of_bonding_length_between_copies": {"Si–Si": 9}, "mean_bader_charge_e": -0.24, "work_function_eV": 5.63, "largest_move_of_a_slab_atom_Å": 0.36, "the_last_copy_is_bonded": "Si to 2 Hf and 1 Si", "the_last_copy's_wavenumbers_cm-1": "101 134 145 193 214 505", "structure_Å": "Si 3.71 7.88 1.48; Cl 3.98 7.95 3.59; Si 8.72 2.22 2.90; Cl 9.30 2.59 4.85; Si -2.79 4.16 1.61; Cl -0.51 4.55 2.11; Si 2.43 1.87 1.50; Cl 2.83 1.52 3.50; Si 1.33 8.07 1.42; Cl 0.63 7.74 3.35; Si 3.40 4.18 1.55; Cl 2.61 4.85 3.35; Si 5.89 4.25 1.73; Cl 6.14 5.30 3.54; Si 10.05 0.66 1.77; Cl 11.52 0.18 3.17; Si 6.44 1.95 2.35; Cl 5.84 1.58 4.31; Si -1.92 7.84 1.19; Cl -2.55 6.91 2.94"}}, {"copies": 12, "per_nm²": 11.2, "each_further_copy_eV": {"rev-vdW-DF2": 0.2, "r²SCAN+rVV10": 0.29, "optB88-vdW": 0.26, "RPBE": 1.14, "range": "0.94 eV, 199% of their mean size (0.09 eV without RPBE)", "signs": "agree"}, "mean_of_all_copies_eV": {"rev-vdW-DF2": -0.92, "r²SCAN+rVV10": -0.85, "optB88-vdW": -0.86, "RPBE": -0.17}, "in_rev-vdW-DF2": {"copies_by_their_bonds": {"Si to 2 Hf and 1 Si": 8, "Si to 1 Hf": 2, "no bond to the slab": 2}, "bonds_to_the_slab_Å": {"Si–Hf": "2.64 to 3.19", "Si–Si": "2.40 to 2.87"}, "to_the_nearest_other_copy_Å": "2.34 to 2.89", "contacts_of_bonding_length_between_copies": {"Si–Si": 14}, "mean_bader_charge_e": -0.19, "work_function_eV": 5.48, "largest_move_of_a_slab_atom_Å": 0.24, "the_last_copy_is_bonded": "Si to 2 Hf and 1 Si", "the_last_copy's_wavenumbers_cm-1": "136 154 161 168 222 540", "structure_Å": "Si 4.61 7.51 1.61; Cl 3.13 8.36 2.88; Si 6.99 2.86 1.61; Cl 5.51 3.70 2.88; Si -0.79 3.17 2.54; Cl -0.20 3.65 4.49; Si -3.18 7.83 2.54; Cl -2.58 8.31 4.49; Si 6.44 9.21 1.76; Cl 6.05 9.73 3.83; Si 8.82 4.55 1.76; Cl 8.43 5.07 3.83; Si 8.69 2.01 2.98; Cl 8.09 1.91 4.96; Si 6.30 6.67 2.98; Cl 5.70 6.57 4.97; Si 1.25 2.42 1.51; Cl 2.37 1.93 3.21; Si -1.13 7.08 1.51; Cl -0.02 6.59 3.21; Si 2.93 4.78 1.45; Cl 2.72 5.11 3.47; Si 0.54 9.44 1.45; Cl 0.33 9.77 3.47"}}], "denser_layers": "With 13 copies PET-MAD's relaxations left no such layer: a copy broke up (32 starts). DFT didn't try that count. So the last row is where the search ended, and a real layer may saturate before or after it.", "unevenness": "In rev-vdW-DF2 these counts lie above patches of a thinner and a denser layer: 6 (0.36 eV a cell), 8 (0.23 eV a cell). Either the copies gather into islands, or the cell or the search missed a lower arrangement.", "lower_structures": ["In rev-vdW-DF2, with 2 in the cell, a start in which a copy broke up ended 0.39 eV a cell lower, so that layer is at best metastable.", "In rev-vdW-DF2, with 3 in the cell, a start in which a copy broke up ended 0.15 eV a cell lower, so that layer is at best metastable.", "In rev-vdW-DF2, with 8 in the cell, a start in which a copy broke up ended 0.18 eV a cell lower, so that layer is at best metastable."], "whether_the_methods_agree_on_further_copies": {"margin_eV": 0.05, "on_each_member's_sign": {"agree": 8, "disagree": 2}, "on_each_pair's_order": {"agree": 33, "disagree": 7, "too_close_to_tell": 5}}, "run_times": ["a search for a fragment's layers with the learned potential PET-MAD (76 atoms): 1,585 s on 16 vCPUs (Intel Xeon).", "anneals by molecular dynamics, and relaxations with a learned potential, and not DFT, 10 runs (50 to 72 atoms): 23 to 126 s each on one shared H100.", "relaxations with a learned potential, and not DFT, 10 runs (50 to 72 atoms): 1 to 2 s each on one shared H100.", "rev-vdW-DF2 relaxation of a slab in our DFT code, 42 runs (48 to 72 atoms): 37 to 404 s each on 16 vCPUs (AMD EPYC, Intel Xeon).", "rev-vdW-DF2 single point on a slab in our DFT code, with a search for lower electronic states, 12 runs (48 to 72 atoms): 46 to 720 s each on 16 vCPUs (AMD EPYC, Intel Xeon).", "r²SCAN+rVV10 single point on a slab in our DFT code, with a search for lower electronic states, 11 runs (48 to 72 atoms): 94 to 374 s each on 16 vCPUs (AMD EPYC, Intel Xeon).", "optB88-vdW single point on a slab in our DFT code, with a search for lower electronic states, 11 runs (48 to 72 atoms): 32 to 186 s each on 16 vCPUs (AMD EPYC, Intel Xeon).", "RPBE single point on a slab in our DFT code, with a search for lower electronic states, 11 runs (48 to 72 atoms): 26 to 95 s each on 16 vCPUs (AMD EPYC, Intel Xeon).", "rev-vdW-DF2 force constants of an adsorbate by finite differences in our DFT code, 10 runs (50 to 72 atoms): 119 to 497 s each on 16 vCPUs (AMD EPYC, Intel Xeon)."]}